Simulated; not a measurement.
{"formula": "K2SnTe2S", "space_group": "C2/m", "property": "orbital make-up of the electronic states", "method": {"name": "r²SCAN+rVV10, with Löwdin's projections of the states", "program": "our DFT code", "known_error": "In our tests on 61 crystals, our DFT code and VASP agreed within 0.05 eV on a centre and 1 point on a share nine times in ten, but another choice of orbitals often changes a share by 10 to 60% of itself, and typically moves a centre by 0.1 eV, or by 0.3 for an early metal's d and 0.7 for a metal's p."}, "notes": ["Our DFT code projects the states on free atoms' orbitals, made orthogonal by Löwdin's method, and our own script averages over energy, so counts and shares are approximate.", "A shell's centre is the mean energy of the middle 80% of its filled states, over all its element's atoms, and its marks are the means around their 10% and 90% points. Its count includes its share of the bonds, so a formally empty shell has one too.", "Energies are from the valence-band top, and states are counted down to −17 eV. A shell may have gaps between its marks, so its centre is a mean and needn't be a level. Weight in a distant band can pull a mark far out, and the centre too.", "The shares of the highest filled and the lowest empty state are means over any states that are degenerate with them. Those within 0.3 eV can differ, since a flatter band nearby can outweigh that state.", "The rest of the states lies in shells that aren't named, such as most elements' outer s, or in no orbital, as between the atoms. Most metals' empty p shells aren't projected on, so their neighbours' counts and shares take in part of that weight.", "These states are calculated without spin–orbit coupling, which would split Sn 5p and Te 5p.", "The remaining notes are on the crystal's structure and ground state.", "Without spin–orbit coupling, a narrow gap in r²SCAN+rVV10 of a compound of Sb, Te, Hg or Tl can be too wide as well as too narrow."], "values": {"filled_shells": {"K 3p": {"electrons_per_atom": 6.0, "centre_eV": -13.88, "lower_mark_eV": -14.0, "upper_mark_eV": -13.8}, "Sn 5s": {"electrons_per_atom": 1.3, "centre_eV": -8.08, "lower_mark_eV": -12.4, "upper_mark_eV": -5.9}, "Sn 5p": {"electrons_per_atom": 2.2, "centre_eV": null, "lower_mark_eV": null, "upper_mark_eV": -2.1}, "Te 5s": {"electrons_per_atom": 1.8, "centre_eV": -10.36, "lower_mark_eV": -11.6, "upper_mark_eV": -6.5}, "Te 5p": {"electrons_per_atom": 4.6, "centre_eV": -1.68, "lower_mark_eV": -4.3, "upper_mark_eV": -0.6}, "S 3p": {"electrons_per_atom": 5.0, "centre_eV": -1.86, "lower_mark_eV": -4.0, "upper_mark_eV": -1.0}}, "shares_within_0.3_eV_of_the_valence_band_top_percent": {"Te 5p": 87, "S 3p": 7, "Sn 5p": 2, "Te 5s": 2, "the rest": 2}, "shares_within_0.3_eV_of_the_conduction_band_bottom_percent": {"Te 5p": 43, "Sn 5s": 26, "Sn 5p": 10, "S 3p": 9, "the rest": 12}, "shares_of_the_highest_filled_state_percent": {"Te 5p": 85, "S 3p": 9, "Te 5s": 2, "Sn 5p": 2, "the rest": 2}, "shares_of_the_lowest_empty_state_percent": {"Te 5p": 39, "Sn 5s": 24, "Sn 5p": 13, "S 3p": 7, "the rest": 17}}, "structure": {"cell": {"a": 14.539, "b": 7.586, "c": 9.538, "beta": 121.13}, "sites": [["K", "4i", 0.1073, 0, 0.3925], ["K", "4i", 0.3741, 0, 0.2315], ["Sn", "4i", 0.3614, 0, 0.8022], ["Te", "4g", 0, 0.2308, 0], ["Te", "4i", 0.1768, 0, 0.8036], ["S", "4i", 0.3607, 0, 0.5539]], "relaxed_in": "r²SCAN+rVV10", "starting_structure": "a calculated one, made by putting other elements into a structure from the Materials Project or the Crystallography Open Database and relaxing it with the learned potential PET-OMat"}, "ground_state": {"method": "r²SCAN+rVV10", "program": "our DFT code", "energy_above_hull_meV_per_atom": 69, "magnetic_order": "none"}, "notes_on_the_results": {"notes": ["Part of Sn 5p lies far down, among the s bands, which pull its lower mark down to −11.3 eV, and can pull its centre too, which comes out at −4.65 eV, so neither is given as a value.", "The highest energy at which K 3p holds most of the states is −13.73 eV, and the next band begins 1.15 eV above that."]}, "run_times": {"this_property": ["Our DFT code, r²SCAN+rVV10 single point with density of states (12 atoms, 5×5×5 k-mesh, 10×10×10 k-mesh for the density of states): 86 s on 16 vCPUs (Intel Xeon)."]}}